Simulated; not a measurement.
{"formula": "CaInGaSn", "space_group": "Pmmm", "property": "relaxed structure and formation energy", "method": {"name": "r²SCAN", "program": "dft", "known_error": "On alloys and other crystals with few anions or none in our tests, it missed measured formation enthalpies by 0.05 eV per atom and volumes by 1.5% on average. Its competing phases and elements may have used any of our builds. Put on one zero, their energies agreed within 0.13 meV per atom in nine of ten, but about one magnetic run in fifty ended in another state."}, "notes": ["A learned potential took the relaxation's first steps, and DFT finished it. No distortion of lower symmetry was looked for, except any that an order of spins or orbitals brings, so the crystal may be unstable against one.", "The values with spin–orbit coupling rest on a further run, with no atom moved. All the others leave it out.", "The hull is built from a list of measured and predicted phases of these elements, in the same method. Most of those were relaxed by a learned potential and then loosely by DFT, which in a few left the potential's cell as it was.", "The states at the Fermi level are averaged over about 0.1 eV.", "Our list of phases has no other structure of this formula, so none was compared.", "r²SCAN puts grey tin, the reference for Sn, about 0.1 eV per atom too far below white tin, the metal (against the real difference in Mehl et al., arXiv:2010.07168). So a metal's formation energy can be about 0.1 eV too high for each Sn atom, as our fit to measured intermetallics also finds, with a wide scatter. That changes its energy above the hull only where elemental Sn is a competing phase."], "structure": {"cell": {"a": 4.425, "b": 4.627, "c": 4.733}, "sites": [["Ca", "1a", 0, 0, 0], ["In", "1g", 0, 0.5, 0.5], ["Ga", "1f", 0.5, 0.5, 0], ["Sn", "1d", 0.5, 0, 0.5]], "relaxed_in": "r²SCAN", "before_relaxation": {"source": "a calculated one from the Alexandria database", "space_group": "Pmmm", "cell": {"a": 4.484, "b": 4.638, "c": 4.764}, "sites": [["Ca", "1a", 0, 0, 0], ["In", "1g", 0, 0.5, 0.5], ["Ga", "1f", 0.5, 0.5, 0], ["Sn", "1d", 0.5, 0, 0.5]]}}, "values": {"formation_energy_eV_per_atom": -0.35, "energy_above_hull_meV_per_atom": 109, "cohesive_energy_eV_per_atom": 3.0, "band_gap_eV": 0.0, "states_at_fermi_level_per_eV_per_atom": 0.4, "unenhanced_sommerfeld_coefficient_mJ_per_K2_per_mol_of_atoms": 0.93, "density_g_per_cm3": 5.88, "volume_Å3_per_atom": 24.23, "magnetic_order": "none", "formation_energy_with_spin_orbit_eV_per_atom": -0.351, "band_gap_with_spin_orbit_eV": 0.0, "states_at_fermi_level_with_spin_orbit_per_eV_per_atom": 0.4, "dimensions_of_bonding": 3, "is_polar": false, "nearest_neighbours_Å": {"Ca–Ga": 3.2, "In–Sn": 3.2}, "neighbours": {"Ca": "4 Ga at 3.20 Å, 4 Sn at 3.24 Å and 4 In at 3.31 Å [cuboctahedron]", "In": "4 Sn at 3.20 Å, 4 Ga at 3.24 Å and 4 Ca at 3.31 Å", "Ga": "4 Ca at 3.20 Å, 4 In at 3.24 Å and 4 Sn at 3.31 Å [cuboctahedron]", "Sn": "4 In at 3.20 Å, 4 Ca at 3.24 Å and 4 Ga at 3.31 Å [cuboctahedron]"}, "lowest_mixture_of_other_formulas": [{"formula": "CaIn2", "space_group": "P6_3/mmc", "share_of_atoms": 0.375, "formation_energy_eV_per_atom": -0.594, "structure_is_from": "the Materials Project"}, {"formula": "CaGaSn", "space_group": "P6_3/mmc", "share_of_atoms": 0.25, "formation_energy_eV_per_atom": -0.595, "structure_is_from": "the Materials Project"}, {"formula": "CaGa4", "space_group": "I4/mmm", "share_of_atoms": 0.208, "formation_energy_eV_per_atom": -0.422, "structure_is_from": "the Materials Project"}, {"formula": "Sn", "share_of_atoms": 0.167}], "energy_above_that_mixture_meV_per_atom": 109}, "notes_on_the_results": {"notes": ["The formation energy is relative to fcc Ca, tetragonal In, α-Ga and grey Sn.", "No lower state came from starting with parallel or opposed spins."]}, "run_times": {"relaxation_and_ground_state": ["The learned potential PET-MAD, first guess at the structure, which DFT may not use (4 atoms): 11 s on 4 vCPUs (AMD EPYC).", "r²SCAN single point, 10 runs: from 8 s (4 atoms, 96 k-points, spin-polarised) to 16 s (8 atoms, 160 k-points, spin-polarised, light settings) on 4 vCPUs (AMD EPYC), summing to 1.9 min.", "r²SCAN relaxation (4 atoms, 392 k-points, 7 steps): 17 s on 4 vCPUs (AMD EPYC).", "r²SCAN relaxation (4 atoms, 2,178 k-points, 5 steps): 11 s on 16 vCPUs (AMD EPYC).", "r²SCAN single point with band energies (4 atoms, 432 k-points, bands at 341 k-points): 17 s on 4 vCPUs (AMD EPYC).", "r²SCAN single point with density of states (4 atoms, 1,458 k-points): 29 s on 4 vCPUs (AMD EPYC).", "r²SCAN+SOC single point with density of states (4 atoms, 1,458 k-points): 21 s on 16 vCPUs (AMD EPYC).", "Together these used 21 vCPU-minutes."]}}